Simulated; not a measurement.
{"formula": "Eu2SiO3Cl2", "space_group": "I4/m", "property": "infrared spectrum", "method": {"name": "r²SCAN, from the harmonic vibrations at Γ and the Born charges, with those charges from Berry phases, and with the electronic permittivity in HSE06", "program": "dft", "known_error": "In our tests of r²SCAN on 200 measured infrared and Raman lines of 41 crystals, half of the frequencies were within 1.6% and nine in ten within 7%, soft ones worst, but no intensity was compared with a measurement; none of those tests was on a magnet."}, "notes": ["In our tests HSE06's electronic permittivity was 5% below the measured one in MnO, but 20 and 51% above it in two compounds of Eu.", "By symmetry, the optical modes are 13Ag + 13Bg + 11Eg, seen in Raman spectra alone; 10Au + 13Eu, seen in infrared spectra alone; and 9Bu, seen in neither.", "Only a few kinds of bond are examined in naming a mode's motion, so it may also stretch others.", "The lines are at their harmonic, transverse frequencies. Stability away from Γ wasn't calculated. Intensities are areas, averaged over directions and for a mole of the formula as it's written. A relative one has the largest as 100, and is null where symmetry forbids the line. Brackets give the direction of the field that is absorbed. Only the main shares of the kinetic energy are given.", "The remaining notes are on the crystal's structure and ground state.", "r²SCAN can make the volume of a compound of divalent Eu 5% too small.", "r²SCAN puts europium's filled 4f states too high, so the real gap may be much wider than r²SCAN's.", "r²SCAN can choose the wrong magnetic order, or give one to a crystal that really has none."], "structure": {"cell": {"a": 11.147, "c": 9.49}, "sites": [["Eu", "16i", 0.082, 0.2503, 0.2274], ["Si", "8h", 0.3171, 0.4042, 0], ["O", "8h", 0.3357, 0.5512, 0], ["O", "16i", 0.1282, 0.7542, 0.353], ["Cl", "4d", 0, 0.5, 0.25], ["Cl", "4e", 0, 0, 0.204], ["Cl", "8h", 0.1012, 0.7491, 0]], "relaxed_in": "r²SCAN", "starting_structure": "a measured one from the Crystallography Open Database"}, "values": {"infrared_active_lines": 23, "strongest_line_cm-1": 1007, "its_intensity_km_per_mol": 957, "total_intensity_km_per_mol": 4082, "highest_polar_longitudinal_frequency_cm-1": 1064, "lines": [{"frequency_cm-1": 45, "symmetry": "Eg", "relative_intensity": null, "raman_active": true, "kinetic_energy": "Eu 90%"}, {"frequency_cm-1": 45, "symmetry": "Bg", "relative_intensity": null, "raman_active": true, "kinetic_energy": "Cl 96%"}, {"frequency_cm-1": 58, "symmetry": "Bu", "relative_intensity": null, "raman_active": false, "kinetic_energy": "Eu 93%"}, {"frequency_cm-1": 60, "symmetry": "Au (∥ c)", "relative_intensity": 1, "raman_active": false, "kinetic_energy": "Cl 89%"}, {"frequency_cm-1": 67, "symmetry": "Bg", "relative_intensity": null, "raman_active": true, "kinetic_energy": "Eu 89%"}, {"frequency_cm-1": 71, "symmetry": "Ag", "relative_intensity": null, "raman_active": true, "kinetic_energy": "Eu 51%, Cl 48%"}, {"frequency_cm-1": 79, "symmetry": "Eu (⊥ c)", "relative_intensity": 0, "raman_active": false, "kinetic_energy": "Eu 85%"}, {"frequency_cm-1": 80, "symmetry": "Eg", "relative_intensity": null, "raman_active": true, "kinetic_energy": "Eu 90%"}, {"frequency_cm-1": 81, "symmetry": "Au (∥ c)", "relative_intensity": 1, "raman_active": false, "kinetic_energy": "Eu 92%"}, {"frequency_cm-1": 81, "symmetry": "Bu", "relative_intensity": null, "raman_active": false, "kinetic_energy": "Eu 94%"}, {"frequency_cm-1": 89, "symmetry": "Ag", "relative_intensity": null, "raman_active": true, "kinetic_energy": "Cl 58%, Eu 41%"}, {"frequency_cm-1": 90, "symmetry": "Bg", "relative_intensity": null, "raman_active": true, "kinetic_energy": "Eu 86%"}, {"frequency_cm-1": 93, "symmetry": "Eu (⊥ c)", "relative_intensity": 8, "raman_active": false, "kinetic_energy": "Cl 82%, Eu 18%"}, {"frequency_cm-1": 95, "symmetry": "Au (∥ c)", "relative_intensity": 0, "raman_active": false, "kinetic_energy": "Eu 88%"}, {"frequency_cm-1": 97, "symmetry": "Ag", "relative_intensity": null, "raman_active": true, "kinetic_energy": "Eu 93%"}, {"frequency_cm-1": 99, "symmetry": "Bu", "relative_intensity": null, "raman_active": false, "kinetic_energy": "Eu 90%"}, {"frequency_cm-1": 101, "symmetry": "Eg", "relative_intensity": null, "raman_active": true, "kinetic_energy": "Eu 88%"}, {"frequency_cm-1": 106, "symmetry": "Au (∥ c)", "relative_intensity": 9, "raman_active": false, "kinetic_energy": "Cl 82%"}, {"frequency_cm-1": 107, "symmetry": "Eu (⊥ c)", "relative_intensity": 0, "raman_active": false, "kinetic_energy": "Eu 85%"}, {"frequency_cm-1": 112, "symmetry": "Bg", "relative_intensity": null, "raman_active": true, "kinetic_energy": "Cl 79%, Eu 17%"}, {"frequency_cm-1": 118, "symmetry": "Bg", "relative_intensity": null, "raman_active": true, "kinetic_energy": "Eu 63%, Cl 34%"}, {"frequency_cm-1": 119, "symmetry": "Ag", "relative_intensity": null, "raman_active": true, "kinetic_energy": "Eu 70%, Cl 28%"}, {"frequency_cm-1": 131, "symmetry": "Ag", "relative_intensity": null, "raman_active": true, "kinetic_energy": "Cl 63%, Eu 31%"}, {"frequency_cm-1": 145, "symmetry": "Bu", "relative_intensity": null, "raman_active": false, "kinetic_energy": "Cl 72%, O 19%"}, {"frequency_cm-1": 146, "symmetry": "Eu (⊥ c)", "relative_intensity": 19, "raman_active": false, "kinetic_energy": "Cl 81%"}, {"frequency_cm-1": 150, "symmetry": "Bg", "relative_intensity": null, "raman_active": true, "kinetic_energy": "O 73%", "motion": "bends Si₄O₁₂ groups"}, {"frequency_cm-1": 151, "symmetry": "Eg", "relative_intensity": null, "raman_active": true, "kinetic_energy": "Cl 86%"}, {"frequency_cm-1": 155, "symmetry": "Au (∥ c)", "relative_intensity": 9, "raman_active": false, "kinetic_energy": "Cl 82%"}, {"frequency_cm-1": 155, "symmetry": "Ag", "relative_intensity": null, "raman_active": true, "kinetic_energy": "Cl 88%"}, {"frequency_cm-1": 167, "symmetry": "Bg", "relative_intensity": null, "raman_active": true, "kinetic_energy": "Cl 55%, Eu 26%, O 16%"}, {"frequency_cm-1": 174, "symmetry": "Eg", "relative_intensity": null, "raman_active": true, "kinetic_energy": "O 53%, Cl 27%", "motion": "stretches Eu–O"}, {"frequency_cm-1": 175, "symmetry": "Eu (⊥ c)", "relative_intensity": 24, "raman_active": false, "kinetic_energy": "O 35%, Si 24%, Eu 22%", "motion": "shifts Si₄O₁₂ groups"}, {"frequency_cm-1": 181, "symmetry": "Au (∥ c)", "relative_intensity": 7, "raman_active": false, "kinetic_energy": "O 58%, Si 16%, Eu 15%", "motion": "stretches Eu–O"}, {"frequency_cm-1": 186, "symmetry": "Ag", "relative_intensity": null, "raman_active": true, "kinetic_energy": "O 53%, Si 29%", "motion": "turns Si₄O₁₂ groups"}, {"frequency_cm-1": 192, "symmetry": "Eg", "relative_intensity": null, "raman_active": true, "kinetic_energy": "Cl 68%, O 22%"}, {"frequency_cm-1": 197, "symmetry": "Eu (⊥ c)", "relative_intensity": 2, "raman_active": false, "kinetic_energy": "Cl 89%"}, {"frequency_cm-1": 198, "symmetry": "Bu", "relative_intensity": null, "raman_active": false, "kinetic_energy": "O 84%", "motion": "bends Si₄O₁₂ groups"}, {"frequency_cm-1": 206, "symmetry": "Eu (⊥ c)", "relative_intensity": 4, "raman_active": false, "kinetic_energy": "Cl 88%"}, {"frequency_cm-1": 207, "symmetry": "Eg", "relative_intensity": null, "raman_active": true, "kinetic_energy": "Cl 66%, O 32%"}, {"frequency_cm-1": 224, "symmetry": "Bu", "relative_intensity": null, "raman_active": false, "kinetic_energy": "O 69%", "motion": "bends Si₄O₁₂ groups"}, {"frequency_cm-1": 228, "symmetry": "Eg", "relative_intensity": null, "raman_active": true, "kinetic_energy": "O 58%, Cl 31%", "motion": "stretches Eu–O"}, {"frequency_cm-1": 233, "symmetry": "Bg", "relative_intensity": null, "raman_active": true, "kinetic_energy": "O 50%, Si 43%", "motion": "bends Si₄O₁₂ groups"}, {"frequency_cm-1": 241, "symmetry": "Au (∥ c)", "relative_intensity": 0, "raman_active": false, "kinetic_energy": "O 82%", "motion": "bends Si₄O₁₂ groups"}, {"frequency_cm-1": 303, "symmetry": "Eu (⊥ c)", "relative_intensity": 6, "raman_active": false, "kinetic_energy": "O 98%", "motion": "bends Si₄O₁₂ groups"}, {"frequency_cm-1": 324, "symmetry": "Au (∥ c)", "relative_intensity": 0, "raman_active": false, "kinetic_energy": "O 99%", "motion": "bends Si₄O₁₂ groups"}, {"frequency_cm-1": 341, "symmetry": "Ag", "relative_intensity": null, "raman_active": true, "kinetic_energy": "O 88%", "motion": "bends Si₄O₁₂ groups"}, {"frequency_cm-1": 353, "symmetry": "Bg", "relative_intensity": null, "raman_active": true, "kinetic_energy": "O 87%", "motion": "bends Si₄O₁₂ groups"}, {"frequency_cm-1": 359, "symmetry": "Eg", "relative_intensity": null, "raman_active": true, "kinetic_energy": "O 91%", "motion": "bends Si₄O₁₂ groups"}, {"frequency_cm-1": 360, "symmetry": "Eu (⊥ c)", "relative_intensity": 0, "raman_active": false, "kinetic_energy": "O 83%", "motion": "bends Si₄O₁₂ groups"}, {"frequency_cm-1": 407, "symmetry": "Ag", "relative_intensity": null, "raman_active": true, "kinetic_energy": "O 93%", "motion": "bends Si₄O₁₂ groups"}, {"frequency_cm-1": 408, "symmetry": "Bu", "relative_intensity": null, "raman_active": false, "kinetic_energy": "O 99%", "motion": "bends Si₄O₁₂ groups"}, {"frequency_cm-1": 428, "symmetry": "Bu", "relative_intensity": null, "raman_active": false, "kinetic_energy": "O 62%, Si 37%", "motion": "bends Si₄O₁₂ groups"}, {"frequency_cm-1": 429, "symmetry": "Bg", "relative_intensity": null, "raman_active": true, "kinetic_energy": "O 79%, Si 20%", "motion": "bends Si₄O₁₂ groups"}, {"frequency_cm-1": 450, "symmetry": "Ag", "relative_intensity": null, "raman_active": true, "kinetic_energy": "O 53%, Si 47%", "motion": "bends Si₄O₁₂ groups"}, {"frequency_cm-1": 453, "symmetry": "Eu (⊥ c)", "relative_intensity": 59, "raman_active": false, "kinetic_energy": "O 69%, Si 30%", "motion": "bends Si₄O₁₂ groups"}, {"frequency_cm-1": 480, "symmetry": "Eg", "relative_intensity": null, "raman_active": true, "kinetic_energy": "O 77%, Si 22%", "motion": "bends Si₄O₁₂ groups"}, {"frequency_cm-1": 522, "symmetry": "Au (∥ c)", "relative_intensity": 17, "raman_active": false, "kinetic_energy": "O 78%, Si 20%", "motion": "bends Si₄O₁₂ groups"}, {"frequency_cm-1": 538, "symmetry": "Ag", "relative_intensity": null, "raman_active": true, "kinetic_energy": "Si 53%, O 47%"}, {"frequency_cm-1": 621, "symmetry": "Eu (⊥ c)", "relative_intensity": 25, "raman_active": false, "kinetic_energy": "Si 69%, O 31%", "motion": "stretches Si–O"}, {"frequency_cm-1": 717, "symmetry": "Bg", "relative_intensity": null, "raman_active": true, "kinetic_energy": "Si 85%, O 15%", "motion": "stretches Si–O"}, {"frequency_cm-1": 882, "symmetry": "Bg", "relative_intensity": null, "raman_active": true, "kinetic_energy": "O 80%, Si 20%", "motion": "stretches Si–O symmetrically"}, {"frequency_cm-1": 906, "symmetry": "Eu (⊥ c)", "relative_intensity": 62, "raman_active": false, "kinetic_energy": "O 70%, Si 30%", "motion": "stretches Si–O symmetrically"}, {"frequency_cm-1": 952, "symmetry": "Ag", "relative_intensity": null, "raman_active": true, "kinetic_energy": "O 70%, Si 30%", "motion": "stretches Si–O symmetrically"}, {"frequency_cm-1": 987, "symmetry": "Ag", "relative_intensity": null, "raman_active": true, "kinetic_energy": "O 82%, Si 18%", "motion": "stretches Si–O antisymmetrically"}, {"frequency_cm-1": 1007, "symmetry": "Au (∥ c)", "relative_intensity": 100, "raman_active": false, "kinetic_energy": "O 53%, Si 47%", "motion": "stretches Si–O antisymmetrically"}, {"frequency_cm-1": 1012, "symmetry": "Bu", "relative_intensity": null, "raman_active": false, "kinetic_energy": "O 53%, Si 47%", "motion": "stretches Si–O antisymmetrically"}, {"frequency_cm-1": 1022, "symmetry": "Eg", "relative_intensity": null, "raman_active": true, "kinetic_energy": "O 53%, Si 47%", "motion": "stretches Si–O antisymmetrically"}, {"frequency_cm-1": 1044, "symmetry": "Eu (⊥ c)", "relative_intensity": 68, "raman_active": false, "kinetic_energy": "O 85%, Si 15%", "motion": "stretches Si–O"}, {"frequency_cm-1": 1052, "symmetry": "Bg", "relative_intensity": null, "raman_active": true, "kinetic_energy": "O 89%", "motion": "stretches Si–O"}]}, "ground_state": {"method": "r²SCAN", "program": "dft", "energy_above_hull_meV_per_atom": 0, "magnetic_order": "ferromagnetic"}, "notes_on_the_results": {"notes": ["The Born charges, as means over directions and each element's atoms, are 2.58 for Eu, 3.35 for Si, −2.02 for O and −1.23 for Cl. A line's dipole needn't follow from the mean Born charges, since their principal values run from −3.06 to −1.20 for O and from −1.54 to −0.63 for Cl."]}, "run_times": {"this_property": ["r²SCAN finite-difference Γ-point phonons with their ground state (32 atoms, 45 k-points, spin-polarised): 33 min on 16 vCPUs (Intel Xeon).", "r²SCAN single point with Berry-phase polarisation, 30 runs (32 atoms, 4×4×4 k-mesh, spin-polarised): 47 s to 4.5 min each on 16 vCPUs, summing to 64 min.", "HSE06 single point (32 atoms, 3×3×3 k-mesh, spin-polarised): 2.5 min on 16 vCPUs (Intel Xeon).", "HSE06 DFPT permittivity and Born charges with their ground state (32 atoms, 3×3×3 k-mesh, further k-points of its own for the field's response, spin-polarised): 39 min on 32 vCPUs (Intel Xeon).", "Together these used 48 vCPU-hours."]}}